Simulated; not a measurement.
{"formula": "Sc3Zr2NbN6", "space_group": "C2/m", "property": "relaxed structure and formation energy", "method": {"name": "r²SCAN", "program": "dft", "known_error": "On compounds other than oxides and halides in our tests, it missed measured formation enthalpies by 0.06 eV per atom and volumes by 1.6% on average. Its competing phases and elements may have used any of our builds. Put on one zero, their energies agreed within 0.13 meV per atom in nine of ten, but about one magnetic run in fifty ended in another state."}, "notes": ["A learned potential took the relaxation's first steps, and DFT finished it. No distortion of lower symmetry was looked for, except any that an order of spins or orbitals brings, so the crystal may be unstable against one.", "The hull is built from a list of measured and predicted phases of these elements, in the same method. Most of those were relaxed by a learned potential and then loosely by DFT, which in a few left the potential's cell as it was.", "In our tests the cohesive energies of 22 transition metals missed by 0.4 eV per atom on average, and a compound carries its elements' errors in proportion.", "The states at the Fermi level are averaged over about 0.1 eV.", "A label such as Sc1 counts that element's sites, in the structure's order.", "The formation energy is relative to hcp Sc (ferromagnetic in r²SCAN, unlike the real metal; the moments lower that metal by about 40 meV per Sc atom), ω-Zr (lower in r²SCAN than its usual form), bcc Nb and N₂ molecules.", "Our list of phases has no other structure of this formula, so none was compared."], "structure": {"cell": {"a": 5.503, "b": 9.529, "c": 5.546, "beta": 109.37}, "sites": [["Sc", "2a", 0, 0, 0], ["Sc", "4g", 0, 0.3337, 0], ["Zr", "4h", 0, 0.1672, 0.5], ["Nb", "2d", 0, 0.5, 0.5], ["N", "4i", 0.2509, 0, 0.752], ["N", "8j", 0.2503, 0.1664, 0.2501]], "relaxed_in": "r²SCAN", "before_relaxation": {"source": "a calculated one from the Alexandria database", "space_group": "C2/m", "cell": {"a": 5.529, "b": 9.578, "c": 5.587, "beta": 109.36}, "sites": [["Sc", "2a", 0, 0, 0], ["Sc", "4g", 0, 0.3335, 0], ["Zr", "4h", 0, 0.167, 0.5], ["Nb", "2d", 0, 0.5, 0.5], ["N", "4i", 0.2518, 0, 0.754], ["N", "8j", 0.2499, 0.1662, 0.2484]]}}, "values": {"formation_energy_eV_per_atom": -1.968, "energy_above_hull_meV_per_atom": 60, "cohesive_energy_eV_per_atom": 6.85, "band_gap_eV": 0.0, "states_at_fermi_level_per_eV_per_atom": 0.31, "unenhanced_sommerfeld_coefficient_mJ_per_K2_per_mol_of_atoms": 0.73, "density_g_per_cm3": 5.98, "volume_Å3_per_atom": 11.43, "magnetic_order": "none", "dimensions_of_bonding": 3, "is_polar": false, "nearest_neighbours_Å": {"Sc–N": 2.24, "Nb–N": 2.25, "Zr–N": 2.25}, "neighbours": {"Sc1": "6 N at 2.25 Å, 6 Sc at 3.18 Å, 2 Nb at 3.19 Å and 4 Zr at 3.20 Å [ScN₆ octahedron]", "Sc2": "6 N (2 at 2.24, 2 at 2.25 and 2 at 2.26 Å), 6 Sc (1 at 3.17 and 5 at 3.18 Å), 4 Zr at 3.19 Å and 2 Nb at 3.19 Å [ScN₆ octahedron]", "Zr": "6 N (4 at 2.25 and 2 at 2.26 Å), 3 Nb (1 at 3.17 and 2 at 3.18 Å), 3 Zr (2 at 3.17 and 1 at 3.19 Å) and 6 Sc (4 at 3.19 and 2 at 3.20 Å) [ZrN₆ octahedron]", "Nb": "6 N (4 at 2.25 and 2 at 2.26 Å), 6 Zr (2 at 3.17 and 4 at 3.18 Å) and 6 Sc at 3.19 Å [NbN₆ octahedron]", "N1": "3 Sc (2 at 2.24 and 1 at 2.25 Å), 1 Nb at 2.26 Å and 2 Zr at 2.26 Å", "N2": "1 Nb at 2.25 Å, 2 Zr at 2.25 Å and 3 Sc (2 at 2.25 and 1 at 2.26 Å)"}, "lowest_mixture_of_other_formulas": [{"formula": "ScZrN2", "space_group": "P4/mmm", "share_of_atoms": 0.667, "formation_energy_eV_per_atom": -2.106, "structure_is_from": "OQMD"}, {"formula": "ScNbN2", "space_group": "P6_3/mmc", "share_of_atoms": 0.333, "formation_energy_eV_per_atom": -1.874, "structure_is_by_analogy": true}], "energy_above_that_mixture_meV_per_atom": 60}, "notes_on_the_results": {"notes": ["Through its 6 N, each Sc shares edges with 6 Sc, 4 Zr and 2 Nb, and corners with 4 Zr and 2 Nb. Through its 6 N, Zr shares edges with 6 Sc, 3 Zr and 3 Nb, and corners with 6 Sc. Through its 6 N, Nb shares edges with 6 Sc and 6 Zr, and corners with 6 Sc.", "Weak moments appear on a coarse mesh of k-points, but not on the finest."]}, "run_times": {"relaxation_and_ground_state": ["The learned potential PET-MAD, first guess at the structure, which DFT may not use (12 atoms): 10 s on 4 vCPUs (AMD EPYC).", "r²SCAN single point, 2 runs (12 atoms): 15 s (4×4×4 k-mesh, spin-polarised) and 15 s (294 k-points, light settings) on 4 vCPUs (AMD EPYC).", "r²SCAN single point, 14 runs (spin-polarised): from 9 s (12 atoms, 294 k-points, light settings) to 30 s (24 atoms, 144 k-points, light settings) on 16 vCPUs (AMD EPYC), summing to 4.0 min.", "r²SCAN relaxation, 2 runs (12 atoms, 5 steps): 20 s (256 k-points, spin-polarised) and 22 s (9×9×9 k-mesh) on 16 vCPUs (AMD EPYC).", "r²SCAN single point with band energies (12 atoms, 288 k-points, bands at 476 k-points): 14 s on 16 vCPUs (AMD EPYC).", "Together these used 81 vCPU-minutes."]}}